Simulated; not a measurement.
{"series": "K on In's site in different crystals, at a charge of −2, as a scatterer of heat", "what_changes": "the host, in order of its own conductivity", "about": "These values are gathered from the members' own records, and the series may have further members that aren't given here. A pair of members is compared in the methods that have both. The methods disagree on it if two put it in opposite orders, each by more than any stated margin, and it's otherwise too close to tell if one is within that margin. Signs are counted likewise. A percentage is null where the mean size is within the margin. Agreement between methods doesn't show that they're right.", "quantities": [{"quantity": "the thermal resistivity that 1e20 defects per cm³ add at 300 K, in m K/kW", "methods_and_checks": ["Each value is from VASP's force constants in that method, our T-matrix for one defect, and phono3py's Boltzmann equation, with our own sum over the three lowest branches. HSE06 and PBEsol take part of their force constants from r²SCAN, so the three aren't independent. Scattering by free carriers is left out, and for dopants that give them the measured added resistivity is typically four times r²SCAN's. For other impurities r²SCAN's is typically off by a factor of 1.6, either way. Both missed our pass mark of 1.5. Defects nearly always lower the conductivity, so the tally of signs says little here."], "members": [{"member": "In2O3", "note": "It's rough in r²SCAN and PBEsol, for a reason that its own record gives. It's at 8a (0, 0, 0).", "r²SCAN": 11.4, "HSE06": 9.84, "PBEsol": 11.3}, {"member": "ordered InGaZnO4", "r²SCAN": 5.97, "HSE06": 5.56, "PBEsol": 6.48}, {"member": "InP", "note": "In r²SCAN the guest has moved 0.8 Å off the site of the In that it replaces, so it isn't a plain substitution.", "r²SCAN": 46.0, "HSE06": 40.7, "PBEsol": 53.7}], "agreement": {"all methods": {"on_each_member's_sign": {"agree": 3, "disagree": 0}, "on_each_pair's_order": {"agree": 3, "disagree": 0}}, "HSE06 against r²SCAN": {"on_each_member's_sign": {"agree": 3, "disagree": 0}, "on_each_pair's_order": {"agree": 3, "disagree": 0}, "mean_difference": -2.42, "mean_absolute_difference_as_percent_of_the_mean_size": 11.5, "mean_absolute_difference_in_changes_between_members_as_percent_of_their_mean_size": 12.2}, "PBEsol against r²SCAN": {"on_each_member's_sign": {"agree": 3, "disagree": 0}, "on_each_pair's_order": {"agree": 3, "disagree": 0}, "mean_difference": 2.7, "mean_absolute_difference_as_percent_of_the_mean_size": 13.1, "mean_absolute_difference_in_changes_between_members_as_percent_of_their_mean_size": 19.5}}}, {"quantity": "the fall in the conductivity, as a mean over directions, at 300 K with 1e20 defects per cm³, in per cent", "methods_and_checks": ["Each value is from VASP's force constants in that method, our T-matrix for one defect, and phono3py's Boltzmann equation, with our own sum over the three lowest branches. HSE06 and PBEsol take part of their force constants from r²SCAN, so the three aren't independent. Scattering by free carriers is left out, and for dopants that give them the measured added resistivity is typically four times r²SCAN's. For other impurities r²SCAN's is typically off by a factor of 1.6, either way. Both missed our pass mark of 1.5. Defects nearly always lower the conductivity, so the tally of signs says little here."], "members": [{"member": "In2O3", "note": "It's rough in r²SCAN and PBEsol, for a reason that its own record gives. It's at 8a (0, 0, 0).", "r²SCAN": 12.9, "HSE06": 10.8, "PBEsol": 12.1}, {"member": "ordered InGaZnO4", "r²SCAN": 12.8, "HSE06": 12.4, "PBEsol": 13.1}, {"member": "InP", "note": "In r²SCAN the guest has moved 0.8 Å off the site of the In that it replaces, so it isn't a plain substitution.", "r²SCAN": 74.5, "HSE06": 74.0, "PBEsol": 73.8}], "agreement": {"margin": 1.0, "all methods": {"on_each_member's_sign": {"agree": 3, "disagree": 0}, "on_each_pair's_order": {"agree": 2, "disagree": 0, "too_close_to_tell": 1}}, "HSE06 against r²SCAN": {"on_each_member's_sign": {"agree": 3, "disagree": 0}, "on_each_pair's_order": {"agree": 2, "disagree": 0, "too_close_to_tell": 1}, "mean_difference": -1.0, "mean_absolute_difference_as_percent_of_the_mean_size": 3.0, "mean_absolute_difference_in_changes_between_members_as_percent_of_their_mean_size": 2.8}, "PBEsol against r²SCAN": {"on_each_member's_sign": {"agree": 3, "disagree": 0}, "on_each_pair's_order": {"agree": 2, "disagree": 0, "too_close_to_tell": 1}, "mean_difference": -0.4, "mean_absolute_difference_as_percent_of_the_mean_size": 1.8, "mean_absolute_difference_in_changes_between_members_as_percent_of_their_mean_size": 1.8}}}, {"quantity": "the guest's mean stiffness against being moved alone, as a change in per cent from that of the atom that it replaces", "methods_and_checks": ["Each value is from VASP's force constants in that method, our T-matrix for one defect, and phono3py's Boltzmann equation, with our own sum over the three lowest branches. HSE06 and PBEsol take part of their force constants from r²SCAN, so the three aren't independent. Scattering by free carriers is left out, and for dopants that give them the measured added resistivity is typically four times r²SCAN's. For other impurities r²SCAN's is typically off by a factor of 1.6, either way. Both missed our pass mark of 1.5."], "members": [{"member": "In2O3", "note": "It's rough in r²SCAN and PBEsol, for a reason that its own record gives. It's at 8a (0, 0, 0).", "r²SCAN": -55.0, "HSE06": -56.0, "PBEsol": -55.0}, {"member": "ordered InGaZnO4", "r²SCAN": -54.0, "HSE06": -54.0, "PBEsol": -54.0}, {"member": "InP", "note": "In r²SCAN the guest has moved 0.8 Å off the site of the In that it replaces, so it isn't a plain substitution.", "r²SCAN": -57.0, "HSE06": -58.0, "PBEsol": -60.0}], "agreement": {"margin": 2.0, "all methods": {"on_each_member's_sign": {"agree": 3, "disagree": 0}, "on_each_pair's_order": {"agree": 1, "disagree": 0, "too_close_to_tell": 2}}, "HSE06 against r²SCAN": {"on_each_member's_sign": {"agree": 3, "disagree": 0}, "on_each_pair's_order": {"agree": 1, "disagree": 0, "too_close_to_tell": 2}, "mean_difference": -0.667, "mean_absolute_difference_as_percent_of_the_mean_size": 1.2, "mean_absolute_difference_in_changes_between_members_as_percent_of_their_mean_size": null}, "PBEsol against r²SCAN": {"on_each_member's_sign": {"agree": 3, "disagree": 0}, "on_each_pair's_order": {"agree": 1, "disagree": 0, "too_close_to_tell": 2}, "mean_difference": -1.0, "mean_absolute_difference_as_percent_of_the_mean_size": 1.8, "mean_absolute_difference_in_changes_between_members_as_percent_of_their_mean_size": null}}}]}